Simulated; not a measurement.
{"property": "capture of carriers at a defect's level", "host": "rutile SnO₂", "formula": "SnO2", "space_group": "P4_2/mnm", "defect": "Ir on a site of Sn", "symbol": "Ir_Sn", "level": "(+1/0)", "series": ["Capture at the levels of Ir_Sn in rutile SnO₂", "Capture at the (+1/0) level of Ir_Sn in rutile SnO₂, alone and with a neighbouring defect", "Capture at the (+1/0) level of defects on a site of Sn in rutile SnO₂", "Capture at the (+1/0) level of Ir on a cation's site, in several hosts"], "method": "Every value is calculated by DFT, and not measured, in our plane-wave PAW DFT code. Each is under its method's name: the screened hybrid HSE06; DD-r²SCAN, which is r²SCAN with a share of 1/ε∞ = 0.243 of unscreened exact exchange; the middle-range hybrid HISS; or plain r²SCAN, whose gap is too narrow. The cell has 120 sites, on r²SCAN's lattice, with one mean-value k-point and smooth cutoffs centred on 510 eV (HSE06 and HISS) and 570 eV (DD-r²SCAN and r²SCAN). Each charge's start came from a search of many sites, shapes and spins in r²SCAN and HSE06. HSE06 relaxed those starts. To find two states that a downhill path joins, one charge's structure is then given the other charge and relaxed. Each method relaxed both states at those spins, and followed each along the line through the minima, with closed shells kept unpolarised. Lower electronic states were searched for at both minima's structures, and not at the other points. The points take a looser SCF tolerance than the default, which moved a test's energy by under 0.2 meV. Where the carrier leaves its orbital on the defect, the difference of the two curves is extended as a straight line. Levels have Kumagai and Oba's correction (Phys. Rev. B 89, 195205), and count from that method's own band edges. The ions beyond the cell are added, as a second vibration that a point charge displaces, to the relaxation energies, Huang–Rhys factors, light, barriers and cross-sections. Cross-sections follow Alkauskas, Yan and Van de Walle (Phys. Rev. B 90, 075202), on each method's anharmonic curves. All take HSE06's electron–phonon coupling with the bands within 26 meV of the edge, uncorrected for the cell's charge, and a point charge's Sommerfeld factor at HSE06's harmonic mean mass. That analysis is by our own code. There is no spin–orbit coupling, dispersion term, vibrational entropy or narrowing of the gap by vibrations.", "lab_check": {"result": "This kind missed most of the marks that were set before it was compared with measurements. Only its levels passed. The figures are HSE06's, mostly for Si, Ge and GaN, and no gate oxide or silicon nitride was checked.", "levels": "Passed in HSE06 and DD-r²SCAN, and missed in the other two. 55 of 57 were found, and missed by 0.13 eV on average (10% of the gap), and by up to 0.67. DD-r²SCAN's missed by 0.13, HISS's by 0.18 and r²SCAN's by 0.28. Differences within a host missed by 0.14 eV, which is 90% of their mean size, though those over 0.2 eV had the right sign in 93% of pairs. The only three in oxides (Ga₂O₃ and ZnO) were all about 0.4 eV too shallow (34 to 71% of their depth). HSE06's gaps of GaN and AlN are 8% too narrow, and the other hybrids' 5 to 16% too wide. Oxides' gaps may be further off.", "relaxation_energies": "Missed. 20 were too large by 0.17 eV on average (53% of the measured mean), as an offset and not a factor, and the other hybrids' were larger still. In GaN about 0.07 eV of that comes from how the measured ones are defined. Changes within a host were good to 28%, and those over 0.1 eV had the right sign in 96% of pairs. Ten phonon energies were 37% too low, largely as they leave out the ions beyond the cell.", "light": "Missed. All 16 energies were too low, by 0.45 eV on average (17%; DD-r²SCAN's missed by 12% and HISS's by 11%) and by up to 1.3 in ZnO, though changes over 0.2 eV within a host all had the right sign. Ten widths in GaN were within 11% on average, but their order was unreliable.", "cross_sections": "Missed badly. 30 of 44 got a value. The 16 that release under three times their relaxation energy were off by a median factor of 10, and by up to 10⁵. The other 14 were off by a median factor of about 6,000, and by up to 10¹⁰ or more, nearly all too low, as were all 7 at attractive centres.", "barriers": "Missed. The cross-sections' own had a value for only 11, which missed by 0.02 eV on average, or as much as their size. Of the 16 classical barriers on the curves, 8 were under 0.1 eV, and the rest were 0.12 to 2.3 eV. So a high barrier or a small cross-section here doesn't show that the real capture is slow."}, "known_error": "A random sample, of 69 levels of 25 defects, was repeated in HSE06 in a cell about twice as large, at one k-point. In gaps over 2 eV the levels moved by 0.3% of the gap on average, the relaxation energies by 1.5% of their mean and the barriers by 5% of theirs. In narrower gaps those were 1.3%, 7% and 27%, the last mostly in a few cases. Cross-sections typically moved under twofold, but at worst by over 10⁵ (in Ge). By the later, fuller set of those repeats, about one in nine distances between the minima, and one in seven Huang–Rhys factors, moved by 10% or more. Searching 26 crossings in all coordinates changed their barriers by about 20% of their mean, and lowered 5 by over 0.1 eV. In a small cell, VASP's HSE06 repeated 172 sums of the two relaxation energies to 0.3% of their mean in the wider gaps, and to 0.5% in the narrower. In one more it ended in another electronic state, and was 55% higher. A barrier that rests on an extended curve is rough. Searching 47 defects again, with three times the random moves, found a state that was over 0.1 eV lower at 5 of their 154 stable charges (3%), all in oxides.", "definitions": "Q is the mass-weighted distance along the straight line from the higher charge's minimum (x = 0) to the lower's (x = 1). A charge's relaxation energy is its energy at the other's structure above its own minimum. Its phonon energy is from the cell's curvature along Q about that minimum, and its Huang–Rhys factor counts the phonons in its relaxation. A barrier on the curves is the least classical energy at which the two states meet, with the carrier at its band's edge. Tunnelling or a crossing off the line can make a real activation energy far lower, and a repulsive centre's field adds to it. Marcus's is (released − λ)²/4λ, for the mean relaxation energy λ, where the two are within twofold. A capture is inverted if it releases more than the final charge's relaxation energy. Light's energies are vertical ones, between the level and that band's edge. They're given where they lie in the gap and both charges keep the carrier on the defect, and don't show that it glows. A width is at half height, for a Gaussian. It takes one vibration along the line for all those in the cell, and so is narrower than they would give wherever soft and stiff ones both take part. A cross-section is for direct capture by many phonons alone, into one final structure, and is the coefficient over √(3kT/m), with the density-of-states mass. It leaves out capture through excited or hydrogen-like states, other vibrations, Auger capture and light, so a real one can be far larger. The carrier is taken to be in its band, though many oxides trap holes by themselves. A host's atom between the sites, with an empty site beside it, has sometimes just swung aside by about 1 Å, with its bonds whole. A small v is a vacancy.", "band_gap_eV": {"HSE06": 2.86, "DD-r²SCAN": 3.99, "HISS": 4.05, "r²SCAN": 1.78}, "level_above_valence_band_eV": {"HSE06": 1.73, "DD-r²SCAN": 2.19, "HISS": 2.09, "r²SCAN": 1.13}, "distance_between_the_minima_u½Å": {"HSE06": 1.16, "DD-r²SCAN": 1.15, "HISS": 1.16, "r²SCAN": 1.12}, "longest_move_of_an_atom_Å": {"HSE06": 0.05, "DD-r²SCAN": 0.05, "HISS": 0.05, "r²SCAN": 0.04}, "part_of_each_relaxation_energy_from_ions_beyond_the_cell_eV": 0.28, "states": [{"charge": 1, "net_spin_μB": 2, "structure_in_HSE06": "One Ir lies on a 6-fold site of Sn, with 6 O at 1.94 to 1.97 Å.", "relaxation_energy_eV": {"HSE06": 0.68, "DD-r²SCAN": 0.71, "HISS": 0.76, "r²SCAN": 0.61}, "phonon_energy_meV": {"HSE06": 50, "DD-r²SCAN": 53, "HISS": 55, "r²SCAN": 47}, "Huang_Rhys_factor": {"HSE06": 12.0, "DD-r²SCAN": 12.0, "HISS": 12.0, "r²SCAN": 11.0}}, {"charge": 0, "net_spin_μB": 1, "structure_in_HSE06": "One Ir lies on a 6-fold site of Sn, with 6 O at 1.98 to 2.02 Å.", "relaxation_energy_eV": {"HSE06": 0.68, "DD-r²SCAN": 0.72, "HISS": 0.77, "r²SCAN": 0.61}, "phonon_energy_meV": {"HSE06": 50, "DD-r²SCAN": 53, "HISS": 55, "r²SCAN": 47}, "Huang_Rhys_factor": {"HSE06": 12.0, "DD-r²SCAN": 12.0, "HISS": 12.0, "r²SCAN": 11.0}}], "electron_capture": {"reaction": "Ir_Sn(+1) + e⁻ → Ir_Sn(0)", "centre": "attractive", "energy_released_eV": {"HSE06": 1.13, "DD-r²SCAN": 1.8, "HISS": 1.96, "r²SCAN": 0.65}, "barrier_on_the_curves_eV": {"HSE06": 0.08, "r²SCAN": 0.0}, "Marcus's_barrier_eV": {"HSE06": 0.08, "DD-r²SCAN": 0.41, "HISS": 0.47, "r²SCAN": 0.0}, "emitted_light_eV": {"HSE06": 0.45, "DD-r²SCAN": 1.08, "HISS": 1.19}, "its_width_at_0_K_eV": {"DD-r²SCAN": 0.5, "HISS": 0.52}, "absorbed_light_that_frees_the_carrier_eV": {"HSE06": 1.81, "DD-r²SCAN": 2.51, "HISS": 2.72, "r²SCAN": 1.26}, "doubts_on_the_cross_section": "The coupling along the line is very weak, as it is where symmetry forbids it, so other vibrations, or a band just past the edge, may carry the capture. An attractive centre often captures much faster through its hydrogen-like states.", "direct_multiphonon_cross_section_at_300_K_cm²": {"HSE06": 5.4e-23, "DD-r²SCAN": "under 1e-24", "HISS": "under 1e-24", "r²SCAN": 2.4e-22}, "in_HSE06": {"coupling_eV_per_u½Å": 0.0, "coupling_taken_at": "Ir_Sn(0)", "Sommerfeld_factor_at_300_K": 7.0, "coefficient_at_300_K_cm³_per_s": 1.3e-15, "cross_section_cm²": {"150 K": 8.5e-23, "450 K": 4.8e-23}, "its_activation_energy_near_300_K_eV": -0.01}}, "hole_capture": {"reaction": "Ir_Sn(0) + h⁺ → Ir_Sn(+1)", "centre": "neutral", "energy_released_eV": {"HSE06": 1.73, "DD-r²SCAN": 2.19, "HISS": 2.09, "r²SCAN": 1.13}, "Marcus's_barrier_eV": {"HSE06": 0.41, "DD-r²SCAN": 0.75, "HISS": 0.58, "r²SCAN": 0.11}, "emitted_light_eV": {"HSE06": 1.05, "DD-r²SCAN": 1.47, "HISS": 1.33, "r²SCAN": 0.52}, "its_width_at_0_K_eV": {"HSE06": 0.48, "DD-r²SCAN": 0.5, "HISS": 0.51}, "absorbed_light_that_frees_the_carrier_eV": {"HSE06": 2.41, "DD-r²SCAN": 2.91, "HISS": 2.86, "r²SCAN": 1.74}, "doubts_on_the_cross_section": "The coupling along the line is very weak, as it is where symmetry forbids it, so other vibrations, or a band just past the edge, may carry the capture. With the coupling at Ir_Sn(0) instead, HSE06 gives 2.3e-23 cm².", "direct_multiphonon_cross_section_at_300_K_cm²": {"HSE06": 3.1e-22, "DD-r²SCAN": 1e-24, "HISS": 1.6e-23, "r²SCAN": 7.4e-20}, "its_range_among_the_hybrids_in_decades": 2.5, "in_HSE06": {"coupling_eV_per_u½Å": 0.0004, "coupling_taken_at": "Ir_Sn(+1)", "Sommerfeld_factor_at_300_K": 1.0, "coefficient_at_300_K_cm³_per_s": 3.1e-15, "cross_section_cm²": {"150 K": 1.9e-22, "450 K": 7.9e-22}, "its_activation_energy_near_300_K_eV": 0.04}}, "agreement_between_methods": {"the_level_lies": {"in the gap's upper half": "HSE06, DD-r²SCAN, HISS and r²SCAN"}, "the_lower_barrier_on_the_curves_is": {"the electron's": "HSE06, DD-r²SCAN, HISS and r²SCAN"}, "the_electron's_capture_is": {"inverted": "HSE06, DD-r²SCAN, HISS and r²SCAN"}, "the_hole's_capture_is": {"inverted": "HSE06, DD-r²SCAN, HISS and r²SCAN"}, "range_of_λ_among_the_hybrids_as_percent_of_its_mean": 12}, "atoms_in_HSE06": {"orbital_that_takes_the_carrier": "By Löwdin's projections at x = 0.5 and one k-point, which can make like atoms differ, it has 58% on Ir1 (mostly d), 7% on O5 (mostly p), 7% on O4 (mostly p), 7% on O3 (mostly p) and 7% on O6 (mostly p), and 1% on the half of the atoms that is furthest from the defect.", "bonds_and_near_distances_that_change_most_Å_from_+1_to_0": ["Sn5–O5 2.124 → 2.071", "Sn3–O4 2.124 → 2.071", "Sn4–O3 2.124 → 2.072", "Sn6–O6 2.124 → 2.072", "Sn1–O1 2.147 → 2.099", "Sn2–O1 2.147 → 2.099"], "columns": "atom | place at x = 0, in Å from the defect's middle | move to x = 1, in Å | moments at x = 0 and 1, in μB | Bader charges likewise", "nearest_atoms": ["Ir1 | 0.00 0.00 0.00 | 0.00 0.00 0.00 | 1.21 0.71 | 2.20 1.93", "O1 | -1.37 -1.38 0.00 | -0.03 -0.03 0.00 | 0.14 0.09 | -1.15 -1.18", "O2 | 1.37 1.38 0.00 | 0.03 0.03 0.00 | 0.14 0.09 | -1.15 -1.18", "O3 | 0.88 -0.88 1.53 | 0.01 -0.02 0.04 | 0.10 0.02 | -1.15 -1.20", "O4 | -0.88 0.88 1.53 | -0.01 0.02 0.04 | 0.10 0.02 | -1.15 -1.20", "O5 | 0.88 -0.88 -1.53 | 0.01 -0.02 -0.04 | 0.10 0.02 | -1.15 -1.20", "O6 | -0.88 0.88 -1.53 | -0.01 0.02 -0.04 | 0.10 0.02 | -1.15 -1.20", "Sn1 | -2.37 -2.37 1.62 | 0.01 0.02 -0.01 | 0.01 0.00 | 2.63 2.62", "Sn2 | -2.37 -2.37 -1.62 | 0.01 0.02 0.01 | 0.01 0.00 | 2.63 2.62", "Sn3 | -2.39 2.38 1.59 | 0.02 -0.02 0.00 | 0.00 0.00 | 2.63 2.63", "Sn4 | 2.39 -2.38 1.59 | -0.02 0.02 0.00 | 0.00 0.00 | 2.63 2.63", "Sn5 | 2.39 -2.38 -1.59 | -0.02 0.02 0.00 | 0.00 0.00 | 2.63 2.63", "Sn6 | -2.39 2.38 -1.59 | 0.02 -0.02 0.00 | 0.00 0.00 | 2.63 2.63"]}, "curves_in_HSE06": {"columns": "x | Q in u½Å | the cell's energy in eV above its own minimum, of Ir_Sn(+1) | of Ir_Sn(0). Brackets mark a point that the curve leaves out, as one charge's electrons are changing their state there or before it, and a dash one that wasn't obtained.", "points": ["-2.54 | -2.96 | 2.603 | –", "-1.87 | -2.17 | 1.402 | (3.061)", "-1.23 | -1.43 | 0.601 | 1.961", "-0.59 | -0.69 | 0.141 | 1.009", "0.00 | 0.00 | 0.000 | 0.399", "0.25 | 0.29 | 0.025 | 0.225", "0.50 | 0.58 | 0.099 | 0.100", "0.75 | 0.87 | 0.222 | 0.025", "1.00 | 1.16 | 0.395 | 0.000", "1.59 | 1.85 | 0.998 | 0.141", "2.22 | 2.58 | 1.934 | 0.602", "2.85 | 3.31 | 3.190 | 1.403", "3.51 | 4.08 | (4.358) | 2.603"]}, "host_crystal": {"primitive_cell_Å": ["0.0000 0.0000 3.2007", "4.7596 0.0000 0.0000", "0.0000 4.7596 0.0000"], "supercell_matrix": [[-2, 2, -1], [2, -1, -2], [-2, -2, 1]], "nearest_image_Å": 12.4, "means_over_directions_in_r²SCAN": {"optical_permittivity": 4.12, "static_permittivity": 11.2, "mean_longitudinal_optical_phonon_meV": 79}, "masses_of_one_band_and_valley_in_HSE06": {"electron": {"density_of_states": 0.23, "harmonic_mean": 0.23}, "hole": {"density_of_states": 1.4, "harmonic_mean": 1.4}}}, "run_times": ["HSE06 relaxation and search for lower electronic states in our DFT code, 3 runs (120 atoms): 28 to 35 s each on one H100.", "HSE06 in our DFT code: both charges' relaxations, the points of both curves, and the searches for lower electronic states (120 atoms): 184 s on one H100.", "HSE06 relaxation of the perfect supercell, and band edges in the primitive cell, in our DFT code (120 atoms): 16 s on one H200.", "HSE06 electron–phonon couplings with the band edges in our DFT code (120 atoms): 147 s on one H100.", "DD-r²SCAN in our DFT code: both charges' relaxations, the points of both curves, and the searches for lower electronic states (120 atoms): 310 s on one H100.", "DD-r²SCAN relaxation of the perfect supercell, and band edges in the primitive cell, in our DFT code (120 atoms): 13 s on one H100.", "HISS in our DFT code: both charges' relaxations, the points of both curves, and the searches for lower electronic states (120 atoms): 255 s on one H100.", "HISS relaxation of the perfect supercell, and band edges in the primitive cell, in our DFT code (120 atoms): 22 s on one H200.", "r²SCAN in our DFT code: both charges' relaxations, the points of both curves, and the searches for lower electronic states (120 atoms): 803 s on 32 vCPUs (AMD EPYC 9755).", "r²SCAN relaxation of the perfect supercell, and band edges in the primitive cell, in our DFT code (120 atoms): 16 s on 32 vCPUs (AMD EPYC 9755)."]}